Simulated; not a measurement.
{"series": "Impurities in place of O in the middle of the oxide, in a stack of monoclinic HfO₂(001) between Ti₃AlC(001) electrodes, by the element", "what_changes": "the element", "about": "These values are gathered from the members' own records, and the series may have further members that aren't given here. A pair of members is compared in the methods that have both. The methods disagree on it if two put it in opposite orders, each by more than any stated margin, and it's otherwise too close to tell if one is within that margin. Signs are counted likewise. A percentage is null where the mean size is within the margin. Agreement between methods doesn't show that they're right.", "quantities": [{"quantity": "the formation energy at the electrode's Fermi level, with atoms from their elements, in eV", "methods_and_checks": ["Plane-wave PAW DFT, with waves that fade out about a cutoff of 510 eV and end at 561, a shifted 2×2×1 k-mesh and 0.2 eV of Gaussian smearing, extrapolated to none. The meta-GGA r²SCAN relaxed all the atoms, and so did the screened hybrid HSE06 for a defect that was put over 3.5 Å into the oxide. The other values, with the meta-GGA LAK's and the GGA PBEsol's, are single points on r²SCAN's structures. Each functional's last run had a search for lower electronic states, and a free spin unless a note says otherwise. A hybrid gives the oxide the widest gap of these, and is the least suited to the metal. Against 10 measured barriers for electrons, in stacks with stoichiometric interfaces, HSE06 was 1.34 eV off on average (42% of their size), mostly too low. That failed our check, as it did no better between like cases than predicting no change. Against 8 measured barriers for electrons, in stacks with oxidised interfaces, HSE06 was 0.80 eV off on average (25% of their size), mostly too low. That failed our check, as it did no better between like cases than predicting no change. A defect's shift of the barrier had the measured sign in 9 of 9 cases in HSE06, as a median over sites, though 7 of those medians were under 0.1 eV. No formation energy or size of a shift was checked. The cell is neutral, so any charge on the defect comes from the electrodes, whose Fermi level sets it. Every value is for this cell's 7.5 × 10¹³ defects per cm², with no correction to a lone defect. Inside the oxide that density favours smaller charges, lowers a positive defect's levels and raises a negative one's. No value has vibrations or temperature. The site lies 8.7 Å from the electrode's outer plane at interface 1, in the monoclinic HfO₂, where O180 had three Hf."], "members": [{"member": "C", "note": "Its charge state is −2 in HSE06, LAK and r²SCAN. In r²SCAN the bonding also changed over 5 Å from the defect (Hf265–O270), which is particular to this model, and the bands' shifts include that dipole. By a continuum model that is good to about a factor of two, with a charge of −2 its periodic copies raise the formation energy by roughly 0.2 eV, against a lone defect's between the same electrodes. With a free spin HSE06 makes a false magnet of this electrode (0.12 μB on its average atom), so its values here have no spin. In LAK and r²SCAN the spins of far atoms differ from the clean stack's, which adds noise to that energy.", "HSE06": 6.06, "LAK": 6.48, "r²SCAN": 6.26}, {"member": "Cl", "note": "Its charge state is +1 in HSE06, LAK and r²SCAN. With a free spin HSE06 makes a false magnet of this electrode (0.12 μB on its average atom), so its values here have no spin. In LAK and r²SCAN the spins of far atoms differ from the clean stack's, which adds noise to that energy.", "HSE06": 5.6, "LAK": 5.68, "r²SCAN": 5.54}, {"member": "F", "note": "Its charge state is +1 in HSE06, LAK and r²SCAN. With a free spin HSE06 makes a false magnet of this electrode (0.12 μB on its average atom), so its values here have no spin. In LAK and r²SCAN the spins of far atoms differ from the clean stack's, which adds noise to that energy.", "HSE06": 1.13, "LAK": 0.89, "r²SCAN": 1.04}, {"member": "H", "note": "Its charge state is +1 in HSE06, LAK and r²SCAN. With a free spin HSE06 makes a false magnet of this electrode (0.12 μB on its average atom), so its values here have no spin. In LAK and r²SCAN the spins of far atoms differ from the clean stack's, which adds noise to that energy.", "HSE06": 5.83, "LAK": 5.84, "r²SCAN": 5.94}, {"member": "N", "note": "Its charge state is −1 in HSE06, LAK and r²SCAN. With a free spin HSE06 makes a false magnet of this electrode (0.12 μB on its average atom), so its values here have no spin. In LAK the spins of far atoms differ from the clean stack's, which adds noise to that energy.", "HSE06": 2.85, "LAK": 3.02, "r²SCAN": 2.9}], "agreement": {"margin": 0.05, "all methods": {"on_each_member's_sign": {"agree": 5, "disagree": 0}, "on_each_pair's_order": {"agree": 10, "disagree": 0}}, "LAK against HSE06": {"on_each_member's_sign": {"agree": 5, "disagree": 0}, "on_each_pair's_order": {"agree": 10, "disagree": 0}, "mean_difference": 0.088, "mean_absolute_difference_as_percent_of_the_mean_size": 4.3, "mean_absolute_difference_in_changes_between_members_as_percent_of_their_mean_size": 11.5}, "r²SCAN against HSE06": {"on_each_member's_sign": {"agree": 5, "disagree": 0}, "on_each_pair's_order": {"agree": 10, "disagree": 0}, "mean_difference": 0.042, "mean_absolute_difference_as_percent_of_the_mean_size": 2.4, "mean_absolute_difference_in_changes_between_members_as_percent_of_their_mean_size": 5.8}}}]}